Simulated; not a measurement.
{"formula": "Rb3AgBe2F8", "space_group": "P-3m1", "property": "electric field gradients and quadrupole couplings", "method": {"name": "r²SCAN", "program": "dft", "known_error": "In our tests on 74 crystals, 83 quadrupole couplings of various elements lay typically 10% from the measured ones, and within 25% four times in five, though small ones can be far off."}, "notes": ["The gradients are for atoms at rest. Vzz is the tensor's principal value of largest size. A coupling is the size of eQVzz/h, for the isotope's tabulated quadrupole moment Q (Stone, IAEA, INDC(NDS)-0833, 2021). A site's number counts its element's sites in the structure's order.", "The remaining notes are on the crystal's structure and ground state.", "r²SCAN puts Cu's and Ag's filled d levels too high, so such a compound's gap is typically 1 to 2 eV too narrow, and can close."], "values": {"sites": {"Rb1": {"Vzz_1e21_V_per_m2": -1.99, "asymmetry": 0.0, "Vzz_axis": "along c", "isotope": "87Rb", "quadrupole_coupling_size_MHz": 6.42, "highest_NQR_line_MHz": 3.21}, "Rb2": {"Vzz_1e21_V_per_m2": -0.58, "asymmetry": 0.0, "Vzz_axis": "along c (towards a neighbouring F)", "isotope": "87Rb", "quadrupole_coupling_size_MHz": 1.88, "highest_NQR_line_MHz": 0.942}, "Ag": {"Vzz_1e21_V_per_m2": -2.48, "asymmetry": 0.0}, "Be": {"Vzz_1e21_V_per_m2": -0.25, "asymmetry": 0.0, "isotope": "9Be", "quadrupole_coupling_size_MHz": 0.314, "highest_NQR_line_MHz": 0.157}, "F1": {"Vzz_1e21_V_per_m2": 5.23, "asymmetry": 0.0}, "F2": {"Vzz_1e21_V_per_m2": 6.92, "asymmetry": 0.03}}}, "structure": {"cell": {"a": 5.814, "c": 7.544}, "sites": [["Rb", "1a", 0, 0, 0], ["Rb", "2d", "1/3", "2/3", 0.3324], ["Ag", "1b", 0, 0, 0.5], ["Be", "2d", "1/3", "2/3", 0.7775], ["F", "2d", "1/3", "2/3", 0.9773], ["F", "6i", 0.1886, 0.8114, 0.6996]], "relaxed_in": "r²SCAN", "starting_structure": "a calculated one, made by putting other elements into a structure from the Materials Project or the Crystallography Open Database and relaxing it with the learned potential PET-OMat"}, "ground_state": {"method": "r²SCAN", "program": "dft", "energy_above_hull_meV_per_atom": 11, "magnetic_order": "none"}, "run_times": {"this_property": ["r²SCAN single point with electric field gradients (14 atoms, 240 k-points): 21 s on 4 vCPUs (Intel Xeon)."]}}